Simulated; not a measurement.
{"formula": "Sr3Al4O9", "space_group": "P-1", "property": "electric field gradients and quadrupole couplings", "method": {"name": "r²SCAN", "program": "dft", "known_error": "In our tests on 74 crystals, 83 quadrupole couplings of various elements lay typically 10% from the measured ones, and within 25% four times in five, though small ones can be far off."}, "notes": ["The gradients are for atoms at rest. Vzz is the tensor's principal value of largest size. A coupling is the size of eQVzz/h, for the isotope's tabulated quadrupole moment Q (Stone, IAEA, INDC(NDS)-0833, 2021). A site's number counts its element's sites in the structure's order.", "The remaining notes are on the crystal's structure and ground state.", "The gap in r²SCAN is typically 20 to 30% too narrow, by our tests."], "caution": "Some of these results are doubtful; see the notes after them.", "structure": {"cell": {"a": 6.63, "b": 7.902, "c": 9.542, "alpha": 84.88, "beta": 73.11, "gamma": 73.84}, "sites": [["Sr", "2i", 0.0526, 0.0565, 0.1901], ["Sr", "2i", 0.1812, 0.5687, 0.1693], ["Sr", "2i", 0.3081, 0.2129, 0.4568], ["Al", "2i", 0.2556, 0.7387, 0.4395], ["Al", "2i", 0.3306, 0.5546, 0.7354], ["Al", "2i", 0.3986, 0.1757, 0.8008], ["Al", "2i", 0.4335, 0.8121, 0.9189], ["O", "2i", 0.0265, 0.8098, 0.3748], ["O", "2i", 0.2057, 0.7212, 0.63], ["O", "2i", 0.2137, 0.3771, 0.7786], ["O", "2i", 0.2586, 0.0195, 0.8881], ["O", "2i", 0.297, 0.6557, 0.901], ["O", "2i", 0.3024, 0.2384, 0.1959], ["O", "2i", 0.3903, 0.5237, 0.3621], ["O", "2i", 0.4152, 0.8036, 0.1063], ["O", "2i", 0.4347, 0.8819, 0.3815]], "relaxed_in": "r²SCAN", "starting_structure": "a guess, made by putting other elements into another crystal's structure, and relaxing or resizing it with learned potentials"}, "values": {"sites": {"Sr1": {"Vzz_1e21_V_per_m2": 5.59, "asymmetry": 0.52, "isotope": "87Sr", "quadrupole_coupling_size_MHz": 41.2, "highest_NQR_line_MHz": 6.72}, "Sr2": {"Vzz_1e21_V_per_m2": -2.13, "asymmetry": 0.3, "isotope": "87Sr", "quadrupole_coupling_size_MHz": 15.7, "highest_NQR_line_MHz": 2.59}, "Sr3": {"Vzz_1e21_V_per_m2": -6.77, "asymmetry": 0.83, "isotope": "87Sr", "quadrupole_coupling_size_MHz": 49.9, "highest_NQR_line_MHz": 7.83}, "Al1": {"Vzz_1e21_V_per_m2": -2.08, "asymmetry": 0.2, "Vzz_axis": "at 19° to its shortest bond (to O)", "isotope": "27Al", "quadrupole_coupling_size_MHz": 7.38, "highest_NQR_line_MHz": 2.2}, "Al2": {"Vzz_1e21_V_per_m2": -0.83, "asymmetry": 0.9, "Vzz_axis": "at 28° to its shortest bond (to O)", "isotope": "27Al", "quadrupole_coupling_size_MHz": 2.95, "highest_NQR_line_MHz": 0.792}, "Al3": {"Vzz_1e21_V_per_m2": 1.08, "asymmetry": 0.57, "Vzz_axis": "at 65° to its shortest bond (to O)", "isotope": "27Al", "quadrupole_coupling_size_MHz": 3.82, "highest_NQR_line_MHz": 1.08}, "Al4": {"Vzz_1e21_V_per_m2": -1.63, "asymmetry": 0.28, "Vzz_axis": "towards a neighbouring O", "isotope": "27Al", "quadrupole_coupling_size_MHz": 5.79, "highest_NQR_line_MHz": 1.71}, "O1": {"Vzz_1e21_V_per_m2": 1.62, "asymmetry": 0.9, "isotope": "17O", "quadrupole_coupling_size_MHz": 1.0, "highest_NQR_line_MHz": 0.269}, "O2": {"Vzz_1e21_V_per_m2": 2.69, "asymmetry": 0.33, "isotope": "17O", "quadrupole_coupling_size_MHz": 1.67, "highest_NQR_line_MHz": 0.49}, "O3": {"Vzz_1e21_V_per_m2": 2.59, "asymmetry": 0.45, "isotope": "17O", "quadrupole_coupling_size_MHz": 1.61, "highest_NQR_line_MHz": 0.464}, "O4": {"Vzz_1e21_V_per_m2": -2.2, "asymmetry": 0.4, "isotope": "17O", "quadrupole_coupling_size_MHz": 1.36, "highest_NQR_line_MHz": 0.398}, "O5": {"Vzz_1e21_V_per_m2": 1.68, "asymmetry": 0.78, "isotope": "17O", "quadrupole_coupling_size_MHz": 1.04, "highest_NQR_line_MHz": 0.286}, "O6": {"Vzz_1e21_V_per_m2": 1.7, "asymmetry": 0.53, "isotope": "17O", "quadrupole_coupling_size_MHz": 1.05, "highest_NQR_line_MHz": 0.301}, "O7": {"Vzz_1e21_V_per_m2": -2.88, "asymmetry": 0.92, "isotope": "17O", "quadrupole_coupling_size_MHz": 1.78, "highest_NQR_line_MHz": 0.478}, "O8": {"Vzz_1e21_V_per_m2": 2.67, "asymmetry": 0.3, "isotope": "17O", "quadrupole_coupling_size_MHz": 1.65, "highest_NQR_line_MHz": 0.488}, "O9": {"Vzz_1e21_V_per_m2": -2.71, "asymmetry": 0.81, "isotope": "17O", "quadrupole_coupling_size_MHz": 1.68, "highest_NQR_line_MHz": 0.458}}}, "ground_state": {"method": "r²SCAN", "program": "dft", "energy_above_hull_meV_per_atom": 0, "magnetic_order": "none"}, "notes_on_the_results": {"notes": ["By Löwdin's projections, Al1's p orbital along the axis of Vzz holds 0.43 electrons, and the two across it 0.41 each on average; Al3's p orbital along the axis of Vzz holds 0.40 electrons, and the two across it 0.41 each on average; Al4's p orbital along the axis of Vzz holds 0.44 electrons, and the two across it 0.41 each on average. These counts move charge from anions to cations, so they compare only between sites with like neighbours, and to about 0.03 electron. So small an imbalance says little about the gradient.", "Where the asymmetry is near 1, Vzz's sign and axis say little."]}, "run_times": {"this_property": ["r²SCAN single point with electric field gradients (32 atoms, 96 k-points): 24 s on 16 vCPUs (AMD EPYC).", "r²SCAN single point (32 atoms, 96 k-points): 31 s on 16 vCPUs (Intel Xeon).", "Together these used 15 vCPU-minutes."]}}